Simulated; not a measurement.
{"formula": "KSmTe2", "space_group": "R-3m", "property": "lattice thermal conductivity", "of": {"temperature_K": 600}, "method": {"name": "the phonons' Boltzmann equation with three-phonon, four-phonon and isotope scattering, and wave-like tunnelling between branches, on forces from r²SCAN+rVV10", "program": "Our DFT code, phono3py 4.13 and FourPhonon 1.3, with our own scripts for the force constants", "known_error": "In our tests near 300 K, some in PBEsol, crystals that were too anharmonic for this method or had imaginary modes came out at 0.3 to 4 times the measured value."}, "notes": ["The crystal is taken as perfectly ordered, and any mixing of its elements on one kind of site, as in a solid solution, would usually lower the conductivity, and greatly if their masses differ widely.", "The 4f levels of Sm, which scatter phonons and hold heat in a real crystal, are left out.", "Wavevectors q are in the reciprocal axes of the conventional cell.", "Our tests of these vibrations against measurement had no crystal with a partly filled 4f shell in the core.", "The values leave out spin–orbit coupling.", "The remaining notes are on the crystal's structure and ground state.", "Sm is calculated as trivalent, with its 4f electrons held in the core, so their moment and levels are left out. Its PAW file is pslibrary's, regenerated with an added f projector that was set by agreement with VASP.", "Sm's empty 4f level may really lie below the conduction band, and narrow the gap.", "The gap in r²SCAN+rVV10 is typically 20 to 30% too narrow, by our tests.", "With spin–orbit coupling a gap in r²SCAN+rVV10 is usually too narrow, so it needn't be nearer the real one than the gap without.", "The ground state's values with spin–orbit coupling are our DFT code's without it, plus the changes that VASP finds in r²SCAN, since our DFT code can't add it with our PAW files that hold 4f electrons in the core."], "caution": "Some of these results are doubtful; see the notes after them.", "structure": {"cell": {"a": 4.53, "c": 24.323}, "sites": [["K", "3a", 0, 0, 0], ["Sm", "3b", 0, 0, 0.5], ["Te", "6c", 0, 0, 0.2386]], "relaxed_in": "r²SCAN+rVV10", "starting_structure": "a calculated one from the Materials Project"}, "values": {"conductivity_W_per_m_K": null}, "ground_state": {"method": "r²SCAN+rVV10", "program": "our DFT code", "energy_above_hull_meV_per_atom": 0, "magnetic_order_without_4f_moments": "none"}, "notes_on_the_results": {"notes": ["The conductivity isn't settled, since in displacements as large as thermal motion's at 600 K the cubic forces are 31.9% of the harmonic ones, and we trust force constants of the lattice at rest only up to 30%. Its phonons' widths are on average 3.6% of their frequencies. The fitted force constants give no imaginary phonon.", "The solution itself came to 1.41 W/(m K), as a mean over directions. That and the figures below may be far off, and count as no values. In our tests, crystals that were too anharmonic mostly came out at 0.4 to 0.9 times their measured conductivities, but CuI at 4 times. The force constants were fitted to the forces in 108 randomly displaced supercells, with Born charges found by perturbation theory in our DFT code with r²SCAN.", "By direction, the solution came to 1.66 W/(m K) in the plane of a and b, and 0.90 along c.", "The heat capacity is 1.14 MJ/(m³ K). In displacements as large as classical thermal motion's, the cubic forces are 32% of the harmonic ones. The strongest bonds set that figure, which says little of a loosely held atom. Over all the modes, most of which carry little heat, the phonons' widths are on average 3.6% of their frequencies, and would be 2.1% without four-phonon scattering. Four-phonon collisions make 20% of the scattering of those that carry the heat.", "Half of the heat is carried by phonons below 49 cm⁻¹, and nine tenths below 104, in a spectrum that reaches 170. Half is carried by free paths of over 9.5 nm, in modes that hold 5.9% of the heat capacity. Half is carried by phonons that are faster than 1.5 km/s, and half by those that live longer than 6.2 ps. These medians follow whichever modes still carry the heat, so more scattering can raise them.", "By frequency, in steps of 20 cm⁻¹ from zero, the shares of the heat are 13, 23, 29, 13, 10 and 8%, with 4% above 120. By branch, counted from the lowest at each wavevector, the first 6 carry 24, 26, 28, 4, 4 and 4%, and the other 6 together 10%.", "These are the 8 modes with the largest shares of the heat on this mesh of 3,969 wavevectors, each with its number of equivalent wavevectors, its frequency, speed and lifetime, and their joint share: branch 1 at q = (0, 1/21, 1/3), ×6, 11 cm⁻¹, 1.9 km/s, 75 ps, 1.5%; branch 3 at q = (1/21, 0, 0), ×6, 14 cm⁻¹, 3.6 km/s, 21 ps, 1.5%; branch 2 at q = (1/21, 0, 1/3), ×6, 11 cm⁻¹, 1.9 km/s, 63 ps, 1.3%; branch 2 at q = (1/21, 0, 0), ×6, 8 cm⁻¹, 2.2 km/s, 36 ps, 1.0%; branch 3 at q = (0, 0, 1/3), ×2, 14 cm⁻¹, 3.0 km/s, 45 ps, 1.0%; branch 3 at q = (1/21, 1/21, 0), ×6, 24 cm⁻¹, 3.3 km/s, 14 ps, 0.7%; branch 2 at q = (2/21, 0, 1/3), ×6, 16 cm⁻¹, 1.6 km/s, 57 ps, 0.6%; branch 1 at q = (1/21, 0, 1/3), ×6, 10 cm⁻¹, 1.6 km/s, 44 ps, 0.6%. The modes nearest Γ also stand for the longer waves that the mesh misses, so their shares, and those of the lowest frequencies, depend on the mesh. The four-phonon rates are sampled at random, so the lifetime and share of a mode that is scattered mostly that way can be far off.", "It would be 32% higher without four-phonon scattering, 1% higher with one isotope of each element, and 1% lower by relaxation times, which treat every collision as resisting the flow. Tunnelling between modes gives 8% of it, or 0.11 W/(m K), which is left out of the shares of the heat above. Our own correction for the longest sound waves, which phono3py's mesh samples poorly, gives 4% of the conductivity. In grains of 100 nm, whose walls scatter every phonon, it is 1.24 W/(m K), or 88% as much. That includes 0.11 W/(m K) of tunnelling, which was calculated again with the walls' scattering added to the modes' widths. Of the heat in those grains, tunnelling aside, half is carried below 52 cm⁻¹ and nine tenths below 106, and the lowest three branches carry 75%. With tunnelling, the conductivity within such a grain is 1.47 W/(m K) along a, 1.47 along b and 0.77 along c. Tunnelling isn't calculated again for the mean values without four-phonon scattering and with one isotope of each element, but is held at 0.11 W/(m K).", "By the fitted force constants, the lowest optical mode at Γ is 92 cm⁻¹, moving the atoms mostly perpendicular to c, with 47% of its kinetic energy on Sm and 45% on K; and the lowest mode of the waves that double the cell, at q = (0, 0, 3/2), is 30 cm⁻¹, moving the atoms mostly perpendicular to c, with 55% of its kinetic energy on Te and 45% on Sm. Under 40 cm⁻¹ the fit can be off by tens of cm⁻¹, and can hide a weak instability. A mode can be low because its atoms are heavy, so these shares needn't show which atom is held most loosely.", "A separate calculation of its harmonic spectrum, by frozen waves, found no imaginary mode at its own wavevectors.", "The remaining notes are on the crystal's structure and ground state.", "The ground state's band edges weren't searched for again with spin–orbit coupling, so its gap with that may be too wide."]}, "run_times": {"this_property": ["Drawing of randomly displaced supercells: 1 s on 4 vCPUs (AMD EPYC).", "Our DFT code, r²SCAN+rVV10 single point, 56 runs: from 9 s (20 atoms, 16 k-points) to 25 s (32 atoms, 18 k-points) on 16 vCPUs (AMD EPYC), summing to 13 min.", "Our DFT code, r²SCAN+rVV10 single point, 56 runs: from 13 s (16 atoms, 12 k-points) to 30 s (24 atoms, 2×2×2 k-mesh) on 4 vCPUs (AMD EPYC), summing to 20 min.", "Our DFT code, r²SCAN DFPT permittivity and Born charges with their ground state (4 atoms, 108 k-points, 864-point k-mesh for the field's response in a reduced basis, 1,176-point k-mesh for the sum of the electric susceptibility): 3.9 min on 4 vCPUs (AMD EPYC).", "phono3py and FourPhonon, phonon Boltzmann transport with three-phonon scattering and randomly sampled four-phonon processes, after a fit of force constants to given forces (4 atoms, 3,969 three-phonon q-points): 4.0 min on 16 vCPUs (AMD EPYC).", "Together these used 6.2 vCPU-hours."]}}